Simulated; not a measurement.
{"formula": "Na2Zn2Si2O7", "space_group": "Ama2", "property": "Seebeck coefficient against doping and temperature", "of": {"carriers": "electrons"}, "method": {"name": "Boltzmann equation at a constant relaxation time, on HSE06's bands with spin–orbit coupling, as our own script fitted them to its levels and r²SCAN's", "program": "The DFT code and BoltzTraP2 26.3.1", "known_error": "In our only tests with gaps over 1 eV in r²SCAN, on three oxides and TiCoSb, whose gaps reach 2.2 eV, it fell short of all 14 measured coefficients, typically by a third. Our checks add no k-points between the lines that a note describes, so a value can occasionally be off by several times what they show, above all where many bands cross near an edge, as in a supercell."}, "notes": ["Each mass is that of one parabolic band with as many electrons and the same conductivity or Seebeck coefficient.", "The values without an axis are for grains of all orientations side by side.", "While one sign of carrier conducts, the coefficient depends on how the relaxation time changes with energy, and not on its length. The second set of values has scattering in proportion to the density of states, which in doped crystals missed measurements by more, nearly always falling short, and sometimes had the wrong sign.", "The highest power factor is sought among the dopings of 10¹⁷ to 10²¹ per cm³ that give the coefficient the carriers' own sign, and leave the Fermi level within 0.5 eV of the gap.", "Doping only moves the Fermi level in the static crystal's bands, which is crude at 10²¹ per cm³. Phonon drag and polarons are left out, and whether the crystal can be so doped or so heated isn't calculated.", "The remaining notes are on the crystal's structure and ground state.", "The gap in r²SCAN is typically 20 to 30% too narrow, by our tests."], "caution": "Some of these results are doubtful; see the notes after them.", "values": {"net_doping_per_cm3": [1e+18, 1e+19, 1e+20, 1e+21], "seebeck_coefficient_microvolt_per_K": {"300 K": [-391, -201, -62, null], "600 K": [-481, -286, -116, null], "900 K": [-535, -338, -156, null]}, "seebeck_coefficient_with_scattering_by_density_of_states_microvolt_per_K": {"300 K": [-347, -161, -40, null], "600 K": [-434, -241, -81, null], "900 K": [-486, -290, -115, null]}, "seebeck_coefficient_by_axis_microvolt_per_K": {"a": {"300 K": [-391, -201, -63, null], "600 K": [-482, -287, -117, null], "900 K": [-536, -339, -158, null]}, "b": {"300 K": [-391, -201, -62, null], "600 K": [-481, -286, -115, null], "900 K": [-535, -338, -156, null]}, "c": {"300 K": [-391, -201, -62, null], "600 K": [-481, -285, -115, null], "900 K": [-534, -337, -156, null]}}, "conductivity_over_relaxation_time_1e18_per_ohm_m_s": {"300 K": [0.062, 0.61, 5.9, null], "600 K": [0.06, 0.6, 5.8, null], "900 K": [0.059, 0.59, 5.7, null]}, "conductivity_over_relaxation_time_by_axis_1e18_per_ohm_m_s": {"a": {"300 K": [0.059, 0.59, 5.7, null], "600 K": [0.058, 0.58, 5.6, null], "900 K": [0.057, 0.57, 5.6, null]}, "b": {"300 K": [0.063, 0.63, 6.1, null], "600 K": [0.062, 0.62, 6.0, null], "900 K": [0.061, 0.6, 5.9, null]}, "c": {"300 K": [0.062, 0.62, 5.9, null], "600 K": [0.061, 0.6, 5.8, null], "900 K": [0.059, 0.59, 5.7, null]}}, "fermi_level_above_the_conduction_band_bottom_eV": {"300 K": [-0.05, 0.02, 0.17, null], "600 K": [-0.16, -0.03, 0.15, null], "900 K": [-0.29, -0.1, 0.13, null]}, "conductivity_mass_in_electron_masses": {"300 K": [0.46, 0.46, 0.48, null], "600 K": [0.47, 0.47, 0.48, null], "900 K": [0.48, 0.48, 0.49, null]}, "seebeck_mass_in_electron_masses": {"300 K": [0.45, 0.45, 0.46, null], "600 K": [0.45, 0.46, 0.46, null], "900 K": [0.46, 0.46, 0.47, null]}, "highest_power_factor_over_relaxation_time_1e10_W_per_m_K2_s": {"300 K": 2.8, "600 K": 7.8, "900 K": 14}, "doping_at_that_power_factor_per_cm3": {"300 K": 3e+19, "600 K": 8e+19, "900 K": 1e+20}, "seebeck_coefficient_at_that_power_factor_microvolt_per_K": {"300 K": -132, "600 K": -130, "900 K": -131}, "gap_of_these_bands_eV": 5.31}, "structure": {"cell": {"a": 13.634, "b": 9.2, "c": 5.089}, "sites": [["Na", "4a", 0, 0, 0], ["Na", "4b", 0.25, 0.0361, 0.0139], ["Zn", "8c", 0.0801, 0.2141, 0.5474], ["Si", "8c", 0.1403, 0.3787, 0.0407], ["O", "4b", 0.25, 0.312, 0.1173], ["O", "8c", 0.0625, 0.2636, 0.1735], ["O", "8c", 0.1271, 0.3875, 0.7266], ["O", "8c", 0.1285, 0.036, 0.6785]], "relaxed_in": "r²SCAN", "starting_structure": "a calculated one from the Materials Project"}, "ground_state": {"method": "r²SCAN", "program": "dft", "energy_above_hull_meV_per_atom": 0, "magnetic_order": "none"}, "notes_on_the_results": {"notes": ["The bands are r²SCAN's, corrected by a fit to HSE06's own levels at 36 k-points. Near the edges the fit misses a point that is left out of it by about 3 meV, on average.", "The bands have a gap of 5.31 eV, against a gap of 4.07 eV in r²SCAN with spin–orbit coupling.", "The sums count the calculated bands' states within 1.2 eV of the band edges, with BoltzTraP2's limit on the Fermi function's argument (fd._FD_XMAX) set to 60. For the second set, our script finds the mean squared velocity at each energy in bins of 0.005 meV, on up to eight randomly shifted k-meshes.", "BoltzTraP2 interpolated the bands from 558 k-points that symmetry leaves distinct, and misses further points near the edges by about 1 meV. The crystal's lattice planes lie up to 13.6 Å apart, so each k-point near a band edge was put on a line of 16 across the zone, at right angles to those planes. As a check, the sums were repeated with lines of half as many, and with a Fourier series that is smoother from one line to the next, each time with other random shifts. That changes the given tables of Seebeck coefficients and conductivities by 2% or less, with a coefficient's size taken as at least 86 μV/K and at most 500.", "A null Seebeck coefficient at one doping is where the Fermi level would lie over 0.5 eV beyond the gap, which wasn't calculated."]}, "run_times": {"this_property": ["r²SCAN+SOC single point with band energies, 6 runs (26 atoms, 30 k-points): from 27 s (bands at 32 k-points) to 80 s (bands at 52 k-points) on 16 vCPUs, summing to 5.4 min.", "Gaussian-process model of a hybrid's correction to the bands, 3 runs: 1 to 2 s each on 4 vCPUs (Intel Xeon), summing to 5 s.", "HSE06+SOC single point with band energies, 3 runs (26 atoms, 12 k-points, light settings): from 82 s to 4.4 min (both of those: bands at 9 k-points) on 32 vCPUs, summing to 9.5 min.", "r²SCAN+SOC single point with band energies, 5 runs (26 atoms, 30 k-points): from 72 s to 11 min (both of those: bands at 83 k-points) on 16 vCPUs (Intel Xeon), summing to 22 min.", "BoltzTraP2, band interpolation and Boltzmann transport, 3 runs (26 atoms, 36 bands): from 39 s (304 irreducible k-points) to 53 s (558 irreducible k-points) on 4 vCPUs (AMD EPYC), summing to 2.2 min.", "Together these used 13 vCPU-hours."]}}